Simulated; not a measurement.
{"formula": "FeIr5In4", "space_group": "P4/mmm", "property": "orbital make-up of the electronic states", "method": {"name": "r²SCAN, with Löwdin's projections of the states", "program": "our DFT code", "known_error": "In our tests on 61 crystals, our DFT code and VASP agreed within 0.05 eV on a centre and 1 point on a share nine times in ten, but another choice of orbitals often changes a share by 10 to 60% of itself, and typically moves a centre by 0.1 eV, or by 0.3 for an early metal's d and 0.7 for a metal's p."}, "notes": ["Our DFT code projects the states on free atoms' orbitals, made orthogonal by Löwdin's method, and our own script averages over energy, so counts and shares are approximate.", "A shell's centre is the mean energy of the middle 80% of its filled states, over all its element's atoms, and its marks are the means around their 10% and 90% points. Its count includes its share of the bonds, so a formally empty shell has one too.", "Energies are from the Fermi level, and states are counted down to −12 eV, or −17 for In 5s and In 5p. A shell may have gaps between its marks, so its centre is a mean and needn't be a level. Weight in a distant band can pull a mark far out, and the centre too.", "Densities of states are of both spins, and are converged to about 5%, except beside narrow peaks and in dips. Those at the Fermi level are averaged over about 0.1 eV, so beside a steep edge they take in its tail.", "The rest of the states lies in shells that aren't named, such as most elements' outer s, or in no orbital, as between the atoms. Most metals' empty p shells aren't projected on, so their neighbours' counts and shares take in part of that weight.", "These states are calculated without spin–orbit coupling, which would split In 5p and Ir 5d.", "The remaining notes are on the crystal's structure and ground state.", "r²SCAN puts the magnetic metals Cr, Fe and Co too low in energy beside many of their compounds, so one that has been made can seem unstable, most of all where that element is among its competing phases.", "r²SCAN can give a metal moments that are too large, or that the real one lacks, and can choose the wrong order."], "caution": "The crystal's structure or ground state is in some doubt; see the notes after the results.", "values": {"filled_shells": {"Fe 3d": {"electrons_per_atom": 6.4, "centre_eV": -4.03, "lower_mark_eV": -5.8, "upper_mark_eV": -1.5}, "Ir 5d": {"electrons_per_atom": 8.2, "centre_eV": -2.63, "lower_mark_eV": -5.1, "upper_mark_eV": -0.9}, "In 5s": {"electrons_per_atom": 1.0, "centre_eV": -7.12, "lower_mark_eV": -9.9, "upper_mark_eV": -3.9}, "In 5p": {"electrons_per_atom": 2.1, "centre_eV": -4.56, "lower_mark_eV": -8.5, "upper_mark_eV": -1.5}}, "states_at_the_fermi_level_per_eV_per_atom": 0.37, "mean_states_per_eV_per_atom_in_ranges_from_the_fermi_level": {"−1.5 to 0 eV": 0.84, "−0.3 to 0 eV": 0.39, "0 to 0.3 eV": 0.32, "0 to 1.5 eV": 0.49}, "shares_at_the_fermi_level_percent": {"Ir 5d": 61, "In 5p": 13, "Fe 3d": 13, "In 5s": 2, "the rest": 11}, "states_at_the_fermi_level_per_eV_per_atom_of_its_element": {"Fe 3d": 0.47, "Ir 5d": 0.45, "In 5s": 0.019, "In 5p": 0.12}}, "structure": {"cell": {"a": 3.051, "c": 17.336}, "sites": [["Fe", "1a", 0, 0, 0], ["Ir", "1d", 0.5, 0.5, 0.5], ["Ir", "2h", 0.5, 0.5, 0.0839], ["Ir", "2h", 0.5, 0.5, 0.2928], ["In", "2g", 0, 0, 0.1901], ["In", "2g", 0, 0, 0.3966]], "relaxed_in": "r²SCAN", "starting_structure": "a guess, made by putting other elements into a known structure and scaling its cell"}, "ground_state": {"method": "r²SCAN", "program": "our DFT code", "energy_above_hull_meV_per_atom": 72, "magnetic_order": "antiferromagnetic", "kind_of_order_is_decided_in_this_method": false}, "notes_on_the_results": {"notes": ["Within 1.5 eV of the Fermi level the density of states, per eV and atom and averaged over about 0.1 eV, is highest (1.47) at −1.15 eV. Within 1.5 eV of the Fermi level it is lowest (0.30) at +0.45 eV.", "The remaining notes are on the crystal's structure and ground state.", "The magnetic order is undecided, since the lowest states are too close to rank with confidence."]}, "run_times": {"this_property": ["Our DFT code, r²SCAN single point with density of states (20 atoms, 432 k-points, 1,323-point k-mesh for the density of states, spin-polarised): 90 s on 16 vCPUs (AMD EPYC)."]}}